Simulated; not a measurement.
{"series": "X• + HF → X–F + H (X is the site's own atom), at the dangling bond that H166 leaves in a stack of Si₃N₄ on the polar faces of Al₀.₂₅Ga₀.₇₅N, and in stacks of the same bonding, by the channel's share of Al", "what_changes": "the channel's share of Al", "about": "These values are gathered from the members' own records, and the series may have further members that aren't given here. A pair of members is compared in the methods that have both. The methods disagree on it if two put it in opposite orders, each by more than any stated margin, and it's otherwise too close to tell if one is within that margin. Signs are counted likewise. A percentage is null where the mean size is within the margin. Agreement between methods doesn't show that they're right.", "quantities": [{"quantity": "the barrier from the start, in eV", "methods_and_checks": ["Plane-wave PAW DFT, with waves that fade out about a cutoff of 510 eV and end at 561, the one k-point (¼, ¼, ¼) and 0.01 eV of Gaussian smearing. A learned potential proposed each route, and r²SCAN and HSE06 each relaxed its ends and its elastic band, unless a member's note says otherwise. The other hybrids are single points on HSE06's path, and the other functionals on r²SCAN's. Each member has its own lowest route, so the partner atoms can differ, as well as what the series changes. A route has a start and an end. Each is this route's own local minimum, with the reactants or the products side by side, and their lowest form can lie well under it. A site alone was relaxed once from the clean stack's structure, with no search for lower forms. Against 10 measured activation energies of H₂'s reaction with dangling bonds and of the H's loss, with zero-point terms, HSE06 was 0.35 eV off on average (16% of their size). That missed our marks, but beat predicting no change between like cases. The others' mean misses were: HISS 0.36 eV (17%), r²SCAN 0.39 eV (18%). At the Si and Ge of a channel, its barriers counted from H₂ in the gas were on average 0.33 eV too low (21%), and its energies to free an H atom 0.48 eV too high (18%). Some of the measured barriers count from H₂ dissolved in the oxide, which could move that first error by 0.1 eV (6%) either way. Those are all in Si, SiGe, SiC or SiO₂, and no other material's, passivant's or step's energy was checked."], "members": [{"member": "0%: a dangling bond on Si, backed by three N, with GaN", "note": "In HSE06 and r²SCAN the start reacted as it relaxed, so it was relaxed again with Si165–F293 held apart, at about a learned potential's distance. It is no minimum, and energies that count from it depend on that distance. In HSE06 the path from the end has to climb at least 1.49 eV out of a well past the top, which is more than its barrier. So no rate is given that way. In HSE06 and r²SCAN the top still has the end's bonds unstretched. They change between other images, where a top of their own wasn't climbed, and could be higher. In HSE06 the path passes a well of at least 1.49 eV, so it is more than one step, and only one of its tops was climbed. In HSE06 the path dips at least 1.49 eV under its start on that side of the top, so the barrier from that dip is higher. In r²SCAN the path from the end has to climb at least 1.57 eV out of a well past the top, which is more than its barrier. So no rate is given that way. In r²SCAN the path passes a well of at least 1.57 eV, so it is more than one step, and only one of its tops was climbed. In r²SCAN the path dips at least 1.57 eV under its start on that side of the top, so the barrier from that dip is higher.", "HSE06": 0.38, "HISS": 0.39, "LC-ωPBE": 0.43, "r²SCAN": 0.19, "r²SCAN+rVV10": 0.18, "RPBE": 0.38}, {"member": "25%: a dangling bond on Si, backed by three N, with Al₀.₂₅Ga₀.₇₅N", "note": "In HSE06 and r²SCAN the start reacted as it relaxed, so it was relaxed again with Si165–F293 held apart, at about a learned potential's distance. It is no minimum, and energies that count from it depend on that distance. In HSE06 the path from the end has to climb at least 1.42 eV out of a well past the top, which is more than its barrier. So no rate is given that way. In HSE06 and r²SCAN the top still has the end's bonds unstretched. They change between other images, where a top of their own wasn't climbed, and could be higher. In HSE06 the path passes a well of at least 1.42 eV, so it is more than one step, and only one of its tops was climbed. In HSE06 the path dips at least 1.42 eV under its start on that side of the top, so the barrier from that dip is higher. In r²SCAN the path from the end has to climb at least 1.57 eV out of a well past the top, which is more than its barrier. So no rate is given that way. In r²SCAN the path passes a well of at least 1.57 eV, so it is more than one step, and only one of its tops was climbed. In r²SCAN the path dips at least 1.57 eV under its start on that side of the top, so the barrier from that dip is higher. The two paths differ in whether N236–H294 changes, so some of the functionals' spread may come from that.", "HSE06": 0.34, "HISS": 0.38, "LC-ωPBE": 0.43, "r²SCAN": 0.15, "r²SCAN+rVV10": 0.13, "RPBE": 0.27}], "agreement": {"margin": 0.05, "all methods": {"on_each_member's_sign": {"agree": 2, "disagree": 0}, "on_each_pair's_order": {"agree": 0, "disagree": 0, "too_close_to_tell": 1}}, "HISS against HSE06": {"on_each_member's_sign": {"agree": 2, "disagree": 0}, "on_each_pair's_order": {"agree": 0, "disagree": 0, "too_close_to_tell": 1}, "mean_difference": 0.025, "mean_absolute_difference_as_percent_of_the_mean_size": 6.9, "mean_absolute_difference_in_changes_between_members_as_percent_of_their_mean_size": null}, "LC-ωPBE against HSE06": {"on_each_member's_sign": {"agree": 2, "disagree": 0}, "on_each_pair's_order": {"agree": 0, "disagree": 0, "too_close_to_tell": 1}, "mean_difference": 0.07, "mean_absolute_difference_as_percent_of_the_mean_size": 19.4, "mean_absolute_difference_in_changes_between_members_as_percent_of_their_mean_size": null}, "r²SCAN against HSE06": {"on_each_member's_sign": {"agree": 2, "disagree": 0}, "on_each_pair's_order": {"agree": 0, "disagree": 0, "too_close_to_tell": 1}, "mean_difference": -0.19, "mean_absolute_difference_as_percent_of_the_mean_size": 52.8, "mean_absolute_difference_in_changes_between_members_as_percent_of_their_mean_size": null}, "r²SCAN+rVV10 against HSE06": {"on_each_member's_sign": {"agree": 2, "disagree": 0}, "on_each_pair's_order": {"agree": 0, "disagree": 0, "too_close_to_tell": 1}, "mean_difference": -0.205, "mean_absolute_difference_as_percent_of_the_mean_size": 56.9, "mean_absolute_difference_in_changes_between_members_as_percent_of_their_mean_size": null}, "RPBE against HSE06": {"on_each_member's_sign": {"agree": 2, "disagree": 0}, "on_each_pair's_order": {"agree": 0, "disagree": 0, "too_close_to_tell": 1}, "mean_difference": -0.035, "mean_absolute_difference_as_percent_of_the_mean_size": 9.7, "mean_absolute_difference_in_changes_between_members_as_percent_of_their_mean_size": null}}}, {"quantity": "the reverse barrier, in eV", "methods_and_checks": ["Plane-wave PAW DFT, with waves that fade out about a cutoff of 510 eV and end at 561, the one k-point (¼, ¼, ¼) and 0.01 eV of Gaussian smearing. A learned potential proposed each route, and r²SCAN and HSE06 each relaxed its ends and its elastic band, unless a member's note says otherwise. The other hybrids are single points on HSE06's path, and the other functionals on r²SCAN's. Each member has its own lowest route, so the partner atoms can differ, as well as what the series changes. A route has a start and an end. Each is this route's own local minimum, with the reactants or the products side by side, and their lowest form can lie well under it. A site alone was relaxed once from the clean stack's structure, with no search for lower forms. Against 10 measured activation energies of H₂'s reaction with dangling bonds and of the H's loss, with zero-point terms, HSE06 was 0.35 eV off on average (16% of their size). That missed our marks, but beat predicting no change between like cases. The others' mean misses were: HISS 0.36 eV (17%), r²SCAN 0.39 eV (18%). At the Si and Ge of a channel, its barriers counted from H₂ in the gas were on average 0.33 eV too low (21%), and its energies to free an H atom 0.48 eV too high (18%). Some of the measured barriers count from H₂ dissolved in the oxide, which could move that first error by 0.1 eV (6%) either way. Those are all in Si, SiGe, SiC or SiO₂, and no other material's, passivant's or step's energy was checked."], "members": [{"member": "0%: a dangling bond on Si, backed by three N, with GaN", "note": "In HSE06 and r²SCAN the start reacted as it relaxed, so it was relaxed again with Si165–F293 held apart, at about a learned potential's distance. It is no minimum, and energies that count from it depend on that distance. In HSE06 the path from the end has to climb at least 1.49 eV out of a well past the top, which is more than its barrier. So no rate is given that way. In HSE06 and r²SCAN the top still has the end's bonds unstretched. They change between other images, where a top of their own wasn't climbed, and could be higher. In HSE06 the path passes a well of at least 1.49 eV, so it is more than one step, and only one of its tops was climbed. In HSE06 the path dips at least 1.49 eV under its start on that side of the top, so the barrier from that dip is higher. In r²SCAN the path from the end has to climb at least 1.57 eV out of a well past the top, which is more than its barrier. So no rate is given that way. In r²SCAN the path passes a well of at least 1.57 eV, so it is more than one step, and only one of its tops was climbed. In r²SCAN the path dips at least 1.57 eV under its start on that side of the top, so the barrier from that dip is higher.", "HSE06": 0.6, "HISS": 0.77, "LC-ωPBE": 0.82, "r²SCAN": 0.51, "r²SCAN+rVV10": 0.51, "RPBE": 0.34}, {"member": "25%: a dangling bond on Si, backed by three N, with Al₀.₂₅Ga₀.₇₅N", "note": "In HSE06 and r²SCAN the start reacted as it relaxed, so it was relaxed again with Si165–F293 held apart, at about a learned potential's distance. It is no minimum, and energies that count from it depend on that distance. In HSE06 the path from the end has to climb at least 1.42 eV out of a well past the top, which is more than its barrier. So no rate is given that way. In HSE06 and r²SCAN the top still has the end's bonds unstretched. They change between other images, where a top of their own wasn't climbed, and could be higher. In HSE06 the path passes a well of at least 1.42 eV, so it is more than one step, and only one of its tops was climbed. In HSE06 the path dips at least 1.42 eV under its start on that side of the top, so the barrier from that dip is higher. In r²SCAN the path from the end has to climb at least 1.57 eV out of a well past the top, which is more than its barrier. So no rate is given that way. In r²SCAN the path passes a well of at least 1.57 eV, so it is more than one step, and only one of its tops was climbed. In r²SCAN the path dips at least 1.57 eV under its start on that side of the top, so the barrier from that dip is higher. The two paths differ in whether N236–H294 changes, so some of the functionals' spread may come from that.", "HSE06": 0.63, "HISS": 0.81, "LC-ωPBE": 0.87, "r²SCAN": 0.56, "r²SCAN+rVV10": 0.55, "RPBE": 0.37}], "agreement": {"margin": 0.05, "all methods": {"on_each_member's_sign": {"agree": 2, "disagree": 0}, "on_each_pair's_order": {"agree": 0, "disagree": 0, "too_close_to_tell": 1}}, "HISS against HSE06": {"on_each_member's_sign": {"agree": 2, "disagree": 0}, "on_each_pair's_order": {"agree": 0, "disagree": 0, "too_close_to_tell": 1}, "mean_difference": 0.175, "mean_absolute_difference_as_percent_of_the_mean_size": 28.5, "mean_absolute_difference_in_changes_between_members_as_percent_of_their_mean_size": null}, "LC-ωPBE against HSE06": {"on_each_member's_sign": {"agree": 2, "disagree": 0}, "on_each_pair's_order": {"agree": 0, "disagree": 0, "too_close_to_tell": 1}, "mean_difference": 0.23, "mean_absolute_difference_as_percent_of_the_mean_size": 37.4, "mean_absolute_difference_in_changes_between_members_as_percent_of_their_mean_size": null}, "r²SCAN against HSE06": {"on_each_member's_sign": {"agree": 2, "disagree": 0}, "on_each_pair's_order": {"agree": 0, "disagree": 0, "too_close_to_tell": 1}, "mean_difference": -0.08, "mean_absolute_difference_as_percent_of_the_mean_size": 13.0, "mean_absolute_difference_in_changes_between_members_as_percent_of_their_mean_size": null}, "r²SCAN+rVV10 against HSE06": {"on_each_member's_sign": {"agree": 2, "disagree": 0}, "on_each_pair's_order": {"agree": 0, "disagree": 0, "too_close_to_tell": 1}, "mean_difference": -0.085, "mean_absolute_difference_as_percent_of_the_mean_size": 13.8, "mean_absolute_difference_in_changes_between_members_as_percent_of_their_mean_size": null}, "RPBE against HSE06": {"on_each_member's_sign": {"agree": 2, "disagree": 0}, "on_each_pair's_order": {"agree": 0, "disagree": 0, "too_close_to_tell": 1}, "mean_difference": -0.26, "mean_absolute_difference_as_percent_of_the_mean_size": 42.3, "mean_absolute_difference_in_changes_between_members_as_percent_of_their_mean_size": null}}}, {"quantity": "the reaction energy, in eV", "methods_and_checks": ["Plane-wave PAW DFT, with waves that fade out about a cutoff of 510 eV and end at 561, the one k-point (¼, ¼, ¼) and 0.01 eV of Gaussian smearing. A learned potential proposed each route, and r²SCAN and HSE06 each relaxed its ends and its elastic band, unless a member's note says otherwise. The other hybrids are single points on HSE06's path, and the other functionals on r²SCAN's. Each member has its own lowest route, so the partner atoms can differ, as well as what the series changes. A route has a start and an end. Each is this route's own local minimum, with the reactants or the products side by side, and their lowest form can lie well under it. A site alone was relaxed once from the clean stack's structure, with no search for lower forms. Against 10 measured activation energies of H₂'s reaction with dangling bonds and of the H's loss, with zero-point terms, HSE06 was 0.35 eV off on average (16% of their size). That missed our marks, but beat predicting no change between like cases. The others' mean misses were: HISS 0.36 eV (17%), r²SCAN 0.39 eV (18%). At the Si and Ge of a channel, its barriers counted from H₂ in the gas were on average 0.33 eV too low (21%), and its energies to free an H atom 0.48 eV too high (18%). Some of the measured barriers count from H₂ dissolved in the oxide, which could move that first error by 0.1 eV (6%) either way. Those are all in Si, SiGe, SiC or SiO₂, and no other material's, passivant's or step's energy was checked."], "members": [{"member": "0%: a dangling bond on Si, backed by three N, with GaN", "note": "In HSE06 and r²SCAN the start reacted as it relaxed, so it was relaxed again with Si165–F293 held apart, at about a learned potential's distance. It is no minimum, and energies that count from it depend on that distance. In HSE06 the path from the end has to climb at least 1.49 eV out of a well past the top, which is more than its barrier. So no rate is given that way. In HSE06 and r²SCAN the top still has the end's bonds unstretched. They change between other images, where a top of their own wasn't climbed, and could be higher. In HSE06 the path passes a well of at least 1.49 eV, so it is more than one step, and only one of its tops was climbed. In HSE06 the path dips at least 1.49 eV under its start on that side of the top, so the barrier from that dip is higher. In r²SCAN the path from the end has to climb at least 1.57 eV out of a well past the top, which is more than its barrier. So no rate is given that way. In r²SCAN the path passes a well of at least 1.57 eV, so it is more than one step, and only one of its tops was climbed. In r²SCAN the path dips at least 1.57 eV under its start on that side of the top, so the barrier from that dip is higher.", "HSE06": -0.21, "HISS": -0.38, "LC-ωPBE": -0.38, "r²SCAN": -0.32, "r²SCAN+rVV10": -0.33, "RPBE": 0.04}, {"member": "25%: a dangling bond on Si, backed by three N, with Al₀.₂₅Ga₀.₇₅N", "note": "In HSE06 and r²SCAN the start reacted as it relaxed, so it was relaxed again with Si165–F293 held apart, at about a learned potential's distance. It is no minimum, and energies that count from it depend on that distance. In HSE06 the path from the end has to climb at least 1.42 eV out of a well past the top, which is more than its barrier. So no rate is given that way. In HSE06 and r²SCAN the top still has the end's bonds unstretched. They change between other images, where a top of their own wasn't climbed, and could be higher. In HSE06 the path passes a well of at least 1.42 eV, so it is more than one step, and only one of its tops was climbed. In HSE06 the path dips at least 1.42 eV under its start on that side of the top, so the barrier from that dip is higher. In r²SCAN the path from the end has to climb at least 1.57 eV out of a well past the top, which is more than its barrier. So no rate is given that way. In r²SCAN the path passes a well of at least 1.57 eV, so it is more than one step, and only one of its tops was climbed. In r²SCAN the path dips at least 1.57 eV under its start on that side of the top, so the barrier from that dip is higher. The two paths differ in whether N236–H294 changes, so some of the functionals' spread may come from that.", "HSE06": -0.29, "HISS": -0.43, "LC-ωPBE": -0.44, "r²SCAN": -0.41, "r²SCAN+rVV10": -0.42, "RPBE": -0.1}], "agreement": {"margin": 0.05, "all methods": {"on_each_member's_sign": {"agree": 1, "disagree": 0, "too_close_to_tell": 1}, "on_each_pair's_order": {"agree": 0, "disagree": 0, "too_close_to_tell": 1}}, "HISS against HSE06": {"on_each_member's_sign": {"agree": 2, "disagree": 0}, "on_each_pair's_order": {"agree": 0, "disagree": 0, "too_close_to_tell": 1}, "mean_difference": -0.155, "mean_absolute_difference_as_percent_of_the_mean_size": 62.0, "mean_absolute_difference_in_changes_between_members_as_percent_of_their_mean_size": 37.5}, "LC-ωPBE against HSE06": {"on_each_member's_sign": {"agree": 2, "disagree": 0}, "on_each_pair's_order": {"agree": 1, "disagree": 0}, "mean_difference": -0.16, "mean_absolute_difference_as_percent_of_the_mean_size": 64.0, "mean_absolute_difference_in_changes_between_members_as_percent_of_their_mean_size": 25.0}, "r²SCAN against HSE06": {"on_each_member's_sign": {"agree": 2, "disagree": 0}, "on_each_pair's_order": {"agree": 1, "disagree": 0}, "mean_difference": -0.115, "mean_absolute_difference_as_percent_of_the_mean_size": 46.0, "mean_absolute_difference_in_changes_between_members_as_percent_of_their_mean_size": 12.5}, "r²SCAN+rVV10 against HSE06": {"on_each_member's_sign": {"agree": 2, "disagree": 0}, "on_each_pair's_order": {"agree": 1, "disagree": 0}, "mean_difference": -0.125, "mean_absolute_difference_as_percent_of_the_mean_size": 50.0, "mean_absolute_difference_in_changes_between_members_as_percent_of_their_mean_size": 12.5}, "RPBE against HSE06": {"on_each_member's_sign": {"agree": 1, "disagree": 0, "too_close_to_tell": 1}, "on_each_pair's_order": {"agree": 1, "disagree": 0}, "mean_difference": 0.22, "mean_absolute_difference_as_percent_of_the_mean_size": 88.0, "mean_absolute_difference_in_changes_between_members_as_percent_of_their_mean_size": 75.0}}}, {"quantity": "the top's height over the separated reactants, with the site neutral, any molecule in the gas and any carrier at the band edge of the material that each member names, in eV", "methods_and_checks": ["Plane-wave PAW DFT, with waves that fade out about a cutoff of 510 eV and end at 561, the one k-point (¼, ¼, ¼) and 0.01 eV of Gaussian smearing. A learned potential proposed each route, and r²SCAN and HSE06 each relaxed its ends and its elastic band, unless a member's note says otherwise. The other hybrids are single points on HSE06's path, and the other functionals on r²SCAN's. Each member has its own lowest route, so the partner atoms can differ, as well as what the series changes. A route has a start and an end. Each is this route's own local minimum, with the reactants or the products side by side, and their lowest form can lie well under it. A site alone was relaxed once from the clean stack's structure, with no search for lower forms. Against 10 measured activation energies of H₂'s reaction with dangling bonds and of the H's loss, with zero-point terms, HSE06 was 0.35 eV off on average (16% of their size). That missed our marks, but beat predicting no change between like cases. The others' mean misses were: HISS 0.36 eV (17%), r²SCAN 0.39 eV (18%). At the Si and Ge of a channel, its barriers counted from H₂ in the gas were on average 0.33 eV too low (21%), and its energies to free an H atom 0.48 eV too high (18%). Some of the measured barriers count from H₂ dissolved in the oxide, which could move that first error by 0.1 eV (6%) either way. Those are all in Si, SiGe, SiC or SiO₂, and no other material's, passivant's or step's energy was checked."], "members": [{"member": "0%: a dangling bond on Si, backed by three N, with GaN", "note": "In HSE06 and r²SCAN the start reacted as it relaxed, so it was relaxed again with Si165–F293 held apart, at about a learned potential's distance. It is no minimum, and energies that count from it depend on that distance. In HSE06 the path from the end has to climb at least 1.49 eV out of a well past the top, which is more than its barrier. So no rate is given that way. In HSE06 and r²SCAN the top still has the end's bonds unstretched. They change between other images, where a top of their own wasn't climbed, and could be higher. In HSE06 the path passes a well of at least 1.49 eV, so it is more than one step, and only one of its tops was climbed. In HSE06 the path dips at least 1.49 eV under its start on that side of the top, so the barrier from that dip is higher. In r²SCAN the path from the end has to climb at least 1.57 eV out of a well past the top, which is more than its barrier. So no rate is given that way. In r²SCAN the path passes a well of at least 1.57 eV, so it is more than one step, and only one of its tops was climbed. In r²SCAN the path dips at least 1.57 eV under its start on that side of the top, so the barrier from that dip is higher.", "HSE06": 0.27, "HISS": 0.23, "LC-ωPBE": 0.3, "r²SCAN": -0.15, "r²SCAN+rVV10": -0.35, "RPBE": 0.63}, {"member": "25%: a dangling bond on Si, backed by three N, with Al₀.₂₅Ga₀.₇₅N", "note": "In HSE06 and r²SCAN the start reacted as it relaxed, so it was relaxed again with Si165–F293 held apart, at about a learned potential's distance. It is no minimum, and energies that count from it depend on that distance. In HSE06 the path from the end has to climb at least 1.42 eV out of a well past the top, which is more than its barrier. So no rate is given that way. In HSE06 and r²SCAN the top still has the end's bonds unstretched. They change between other images, where a top of their own wasn't climbed, and could be higher. In HSE06 the path passes a well of at least 1.42 eV, so it is more than one step, and only one of its tops was climbed. In HSE06 the path dips at least 1.42 eV under its start on that side of the top, so the barrier from that dip is higher. In r²SCAN the path from the end has to climb at least 1.57 eV out of a well past the top, which is more than its barrier. So no rate is given that way. In r²SCAN the path passes a well of at least 1.57 eV, so it is more than one step, and only one of its tops was climbed. In r²SCAN the path dips at least 1.57 eV under its start on that side of the top, so the barrier from that dip is higher. The two paths differ in whether N236–H294 changes, so some of the functionals' spread may come from that.", "HSE06": 0.3, "HISS": 0.27, "LC-ωPBE": 0.36, "r²SCAN": -0.1, "r²SCAN+rVV10": -0.31, "RPBE": 0.66}], "agreement": {"margin": 0.05, "all methods": {"on_each_member's_sign": {"agree": 0, "disagree": 2}, "on_each_pair's_order": {"agree": 0, "disagree": 0, "too_close_to_tell": 1}}, "HISS against HSE06": {"on_each_member's_sign": {"agree": 2, "disagree": 0}, "on_each_pair's_order": {"agree": 0, "disagree": 0, "too_close_to_tell": 1}, "mean_difference": -0.035, "mean_absolute_difference_as_percent_of_the_mean_size": 12.3, "mean_absolute_difference_in_changes_between_members_as_percent_of_their_mean_size": null}, "LC-ωPBE against HSE06": {"on_each_member's_sign": {"agree": 2, "disagree": 0}, "on_each_pair's_order": {"agree": 0, "disagree": 0, "too_close_to_tell": 1}, "mean_difference": 0.045, "mean_absolute_difference_as_percent_of_the_mean_size": 15.8, "mean_absolute_difference_in_changes_between_members_as_percent_of_their_mean_size": null}, "r²SCAN against HSE06": {"on_each_member's_sign": {"agree": 0, "disagree": 2}, "on_each_pair's_order": {"agree": 0, "disagree": 0, "too_close_to_tell": 1}, "mean_difference": -0.41, "mean_absolute_difference_as_percent_of_the_mean_size": 143.9, "mean_absolute_difference_in_changes_between_members_as_percent_of_their_mean_size": null}, "r²SCAN+rVV10 against HSE06": {"on_each_member's_sign": {"agree": 0, "disagree": 2}, "on_each_pair's_order": {"agree": 0, "disagree": 0, "too_close_to_tell": 1}, "mean_difference": -0.615, "mean_absolute_difference_as_percent_of_the_mean_size": 215.8, "mean_absolute_difference_in_changes_between_members_as_percent_of_their_mean_size": null}, "RPBE against HSE06": {"on_each_member's_sign": {"agree": 2, "disagree": 0}, "on_each_pair's_order": {"agree": 0, "disagree": 0, "too_close_to_tell": 1}, "mean_difference": 0.36, "mean_absolute_difference_as_percent_of_the_mean_size": 126.3, "mean_absolute_difference_in_changes_between_members_as_percent_of_their_mean_size": null}}}, {"quantity": "the reaction energy between the separated reactants and products, in eV", "methods_and_checks": ["Plane-wave PAW DFT, with waves that fade out about a cutoff of 510 eV and end at 561, the one k-point (¼, ¼, ¼) and 0.01 eV of Gaussian smearing. A learned potential proposed each route, and r²SCAN and HSE06 each relaxed its ends and its elastic band, unless a member's note says otherwise. The other hybrids are single points on HSE06's path, and the other functionals on r²SCAN's. Each member has its own lowest route, so the partner atoms can differ, as well as what the series changes. A route has a start and an end. Each is this route's own local minimum, with the reactants or the products side by side, and their lowest form can lie well under it. A site alone was relaxed once from the clean stack's structure, with no search for lower forms. Against 10 measured activation energies of H₂'s reaction with dangling bonds and of the H's loss, with zero-point terms, HSE06 was 0.35 eV off on average (16% of their size). That missed our marks, but beat predicting no change between like cases. The others' mean misses were: HISS 0.36 eV (17%), r²SCAN 0.39 eV (18%). At the Si and Ge of a channel, its barriers counted from H₂ in the gas were on average 0.33 eV too low (21%), and its energies to free an H atom 0.48 eV too high (18%). Some of the measured barriers count from H₂ dissolved in the oxide, which could move that first error by 0.1 eV (6%) either way. Those are all in Si, SiGe, SiC or SiO₂, and no other material's, passivant's or step's energy was checked."], "members": [{"member": "0%: a dangling bond on Si, backed by three N, with GaN", "note": "In HSE06 and r²SCAN the start reacted as it relaxed, so it was relaxed again with Si165–F293 held apart, at about a learned potential's distance. It is no minimum, and energies that count from it depend on that distance. In HSE06 the path from the end has to climb at least 1.49 eV out of a well past the top, which is more than its barrier. So no rate is given that way. In HSE06 and r²SCAN the top still has the end's bonds unstretched. They change between other images, where a top of their own wasn't climbed, and could be higher. In HSE06 the path passes a well of at least 1.49 eV, so it is more than one step, and only one of its tops was climbed. In HSE06 the path dips at least 1.49 eV under its start on that side of the top, so the barrier from that dip is higher. In r²SCAN the path from the end has to climb at least 1.57 eV out of a well past the top, which is more than its barrier. So no rate is given that way. In r²SCAN the path passes a well of at least 1.57 eV, so it is more than one step, and only one of its tops was climbed. In r²SCAN the path dips at least 1.57 eV under its start on that side of the top, so the barrier from that dip is higher.", "HSE06": -0.54, "HISS": -0.73, "LC-ωPBE": -0.72, "r²SCAN": -0.68, "r²SCAN+rVV10": -0.78, "RPBE": -0.07}, {"member": "25%: a dangling bond on Si, backed by three N, with Al₀.₂₅Ga₀.₇₅N", "note": "In HSE06 and r²SCAN the start reacted as it relaxed, so it was relaxed again with Si165–F293 held apart, at about a learned potential's distance. It is no minimum, and energies that count from it depend on that distance. In HSE06 the path from the end has to climb at least 1.42 eV out of a well past the top, which is more than its barrier. So no rate is given that way. In HSE06 and r²SCAN the top still has the end's bonds unstretched. They change between other images, where a top of their own wasn't climbed, and could be higher. In HSE06 the path passes a well of at least 1.42 eV, so it is more than one step, and only one of its tops was climbed. In HSE06 the path dips at least 1.42 eV under its start on that side of the top, so the barrier from that dip is higher. In r²SCAN the path from the end has to climb at least 1.57 eV out of a well past the top, which is more than its barrier. So no rate is given that way. In r²SCAN the path passes a well of at least 1.57 eV, so it is more than one step, and only one of its tops was climbed. In r²SCAN the path dips at least 1.57 eV under its start on that side of the top, so the barrier from that dip is higher. The two paths differ in whether N236–H294 changes, so some of the functionals' spread may come from that.", "HSE06": -0.54, "HISS": -0.73, "LC-ωPBE": -0.72, "r²SCAN": -0.68, "r²SCAN+rVV10": -0.79, "RPBE": -0.08}], "agreement": {"margin": 0.05, "all methods": {"on_each_member's_sign": {"agree": 2, "disagree": 0}, "on_each_pair's_order": {"agree": 0, "disagree": 0, "too_close_to_tell": 1}}, "HISS against HSE06": {"on_each_member's_sign": {"agree": 2, "disagree": 0}, "on_each_pair's_order": {"agree": 0, "disagree": 0, "too_close_to_tell": 1}, "mean_difference": -0.19, "mean_absolute_difference_as_percent_of_the_mean_size": 35.2, "mean_absolute_difference_in_changes_between_members_as_percent_of_their_mean_size": null}, "LC-ωPBE against HSE06": {"on_each_member's_sign": {"agree": 2, "disagree": 0}, "on_each_pair's_order": {"agree": 0, "disagree": 0, "too_close_to_tell": 1}, "mean_difference": -0.18, "mean_absolute_difference_as_percent_of_the_mean_size": 33.3, "mean_absolute_difference_in_changes_between_members_as_percent_of_their_mean_size": null}, "r²SCAN against HSE06": {"on_each_member's_sign": {"agree": 2, "disagree": 0}, "on_each_pair's_order": {"agree": 0, "disagree": 0, "too_close_to_tell": 1}, "mean_difference": -0.14, "mean_absolute_difference_as_percent_of_the_mean_size": 25.9, "mean_absolute_difference_in_changes_between_members_as_percent_of_their_mean_size": null}, "r²SCAN+rVV10 against HSE06": {"on_each_member's_sign": {"agree": 2, "disagree": 0}, "on_each_pair's_order": {"agree": 0, "disagree": 0, "too_close_to_tell": 1}, "mean_difference": -0.245, "mean_absolute_difference_as_percent_of_the_mean_size": 45.4, "mean_absolute_difference_in_changes_between_members_as_percent_of_their_mean_size": null}, "RPBE against HSE06": {"on_each_member's_sign": {"agree": 2, "disagree": 0}, "on_each_pair's_order": {"agree": 0, "disagree": 0, "too_close_to_tell": 1}, "mean_difference": 0.465, "mean_absolute_difference_as_percent_of_the_mean_size": 86.1, "mean_absolute_difference_in_changes_between_members_as_percent_of_their_mean_size": null}}}]}